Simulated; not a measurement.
{"film": "amorphous In–Ga–Zn oxide (In:Ga:Zn = 5:1:3)", "defect": "an oxygen vacancy", "method": "Plane-wave PAW DFT in VASP 6.6.1, with the potentials In_d, Ga_d_GW, Zn, O and H, at 450 eV, in a periodic amorphous cell of about 72 metal atoms, made self-consistent at the one k-point (¼, ¼, ¼). Each run begins with a rough one in PBEsol, which in a charged cell gives a BRMIX warning, as it starts from neutral atoms. Every run is a single point at a structure that r²SCAN relaxed in our DFT code, in a cell that a learned potential had quenched. A defect's structure is a minimum from a search about one site. It needn't be the lowest there, nor its charge the stable one. The cell has one defect for about 100 O, and a uniform background cancels any charge. Its O are matched to the perfect film's by the least movement, which also names any vacant site, and a distance from the defect is from the nearest of that site and its H. r²SCAN and LAK are meta-GGAs, and HSE06 is a screened hybrid. A hyperfine coupling, as ESR or ENDOR sees it, is between the cell's one unpaired electron and a nucleus, with the atoms at rest, scalar relativity and no spin–orbit coupling. It has an isotropic (Fermi contact) part and a dipolar one, and its principal values include both. The core's polarisation is included for O, and left out for the metals. The nuclear g-factors are 5.586 for ¹H, −0.758 for ¹⁷O, 1.231 for ¹¹⁵In, 1.344 for ⁶⁹Ga and 0.350 for ⁶⁷Zn, from PySCF's table. An atom's spin is that within its own sphere, so the atoms' spins add up to less than one, and H's small sphere holds only about 37% of a neutral H atom's. The spread is the share of the atoms over which the spin lies, by the participation ratio of their spins' sizes. The pattern's standard deviation is that in field of all the ESR lines together, resolved splittings included, from the couplings of all the cell's In, Ga and H, taken as those isotopes, over all directions, at a g of 2 and in a much greater field. It isn't one line's width, and where one nucleus gives most of it, ESR may see separate lines. In, Ga and Zn count as bonded to O within 2.65, 2.35 and 2.5 Å, and to H within 2.45, 2.2 and 2.25, and H to O within 1.3.", "film's_making": "The film is modelled by 6 cubic, periodic and stoichiometric cells of 168 atoms, with no surface and no hydrogen of their own. A learned potential cooled each from a melt, at 10 K/ps from 1,900 to 700 K, at no pressure. 2 more of this film's cells were dropped for beginning to crystallise. r²SCAN relaxed the cells to zero pressure, though a cube keeps a shear stress of about 1 GPa, and aged them: it put a vacancy (neutral, and +2) or a proton at each O, or a hydride beside each metal atom, relaxed, undid that and relaxed again, and kept any form that was over 0.04 eV lower with no O–O or metal–metal bond. A wider search can still find lower ones. A sputtered or ALD film isn't made so, and its structure may differ.", "known_errors": "Such a form is almost never the stable one, and many sites have none. Of about 2,100, 99% lay over the mean of the two neighbouring charges in HSE06, and a neutral H atom by 1.7 to 3.2 eV. In eight small radicals in r²SCAN, each element's largest principal values were on average within 3% of those of PySCF with all electrons. In another, whose spin lies in a p orbital of O, r²SCAN's isotropic part there was 50% too large, and HSE06's 4%. At a Zn with spin in its d shell, the core's term that is left out can exceed the isotropic coupling. In six defects' cells in r²SCAN, four k-points moved the largest isotropic coupling by at most 3%, though in three the gap closed, so a larger cell, which wasn't tried, might not hold the electron so. LAK's and HSE06's values are at r²SCAN's structure, and would differ at their own. No second code has repeated a film.", "lab_check": "Against the largest principal values at ten nuclei, of interstitial Zn in ZnSe, H in CaF₂, muonium in MgO and the radicals ZnH, GaO and InO, HSE06's median miss was 5%, with eight within 30%, which passes our bars of 15% and three quarters. r²SCAN's was 5%, and LAK's 6%. But the only Ga and In among them, in GaO and InO, were 46 and 68% too small in HSE06, 30 and 44% in r²SCAN, and 10 and 12% in LAK. We found no measured coupling of a vacancy, or in a film.", "series": "Hyperfine couplings: oxygen vacancies in amorphous In–Ga–Zn oxide (In:Ga:Zn = 5:1:3)", "cell": {"name": "cell 5, site 160", "atoms_with_no_defect": "In40 Ga8 Zn24 O96", "side_Å": 12.97, "film's_density_g/cm³": 6.31}, "charge": "+1", "metals_about_the_vacant_site_in_the_perfect_film": "In2GaZn", "atoms_within_4_Å_of_the_defect_or_described_below,_by_their_numbers_in_this_cell,_xyz_in_Å": "the vacant site: 0.00 0.00 0.00; In 14: 1.89 0.89 -0.33; Zn 49: -0.28 1.14 1.95; O 108: -0.93 -0.60 2.36; In 1: -2.23 1.06 -0.87; O 164: -1.49 2.06 0.82; O 134: 1.43 -0.22 -2.46; O 156: -3.08 -0.59 0.02; O 97: -0.67 -2.57 -1.70; In 22: -0.48 -1.00 -2.99; O 152: 1.40 -2.78 0.74; Ga 43: -0.18 -3.21 -0.13; Ga 46: -2.45 -1.38 1.59; O 132: 1.23 3.06 0.16; O 126: 3.42 -0.63 -0.18; O 91: -2.40 -0.23 -2.66; O 111: -1.68 -3.05 1.00; O 112: 3.12 1.35 1.56; O 81: -1.71 2.45 -2.27; O 137: 0.99 1.91 3.13; Ga 41: 2.99 -2.43 -0.24; O 72: 2.81 2.11 -1.85; In 6: 4.88 0.33 1.13; In 7: 3.08 -1.40 -3.50", "about_this_form": ["In r²SCAN this form's highest filled level lies over the conduction edge or within 0.6 eV of it, so in a larger cell the band may take its electrons."], "electrons": "one more than O²⁻, OH⁻, H⁻ and H₂ need", "spin's_spread": {"r²SCAN": 0.045, "LAK": 0.041, "HSE06": 0.034}, "atom_with_the_most_spin_in_its_sphere": {"r²SCAN": "In 14", "LAK": "In 14", "HSE06": "In 14"}, "nuclei,_which_are_any_H_and_the_atoms_with_the_most_spin_or_contact_density": [{"nucleus": "¹¹⁵In of atom 14", "neighbours": "O at 2.15, 2.17, 2.30, 2.32 and 2.45 Å; nearest metal Zn at 3.15 Å", "from_the_defect_Å": 2.11, "in_the_perfect_film": "O at 2.13, 2.15, 2.15, 2.24, 2.26 and 2.49 Å; nearest metal Zn at 3.09 Å", "moved_from_there_Å": 0.08, "spin_in_s,_p_and_d": {"r²SCAN": "0.130 0.069 0.002", "LAK": "0.142 0.078 -0.002", "HSE06": "0.156 0.071 0.004"}, "isotropic_coupling_MHz": {"r²SCAN": 4007, "LAK": 4137, "HSE06": 4430}, "principal_values_MHz": {"r²SCAN": [3935, 3938, 4147], "LAK": [4057, 4062, 4293], "HSE06": [4350, 4354, 4584]}}, {"nucleus": "¹⁷O of atom 132", "neighbours_(and_how_many_O_each_metal_has)": "Zn at 1.95 Å (4 O), Zn at 1.96 Å (4 O), Zn at 2.04 Å (5 O), In at 2.32 Å (5 O)", "from_the_defect_Å": 3.3, "in_the_perfect_film": "Zn at 1.97 Å (4 O), Zn at 2.01 Å (5 O), Zn at 2.05 Å (5 O), In at 2.24 Å (6 O)", "moved_from_there_Å": 0.13, "spin_in_s,_p_and_d": {"r²SCAN": "0.008 0.066 0.000", "LAK": "0.008 0.068 0.000", "HSE06": "0.009 0.068 0.000"}, "isotropic_coupling_MHz": {"r²SCAN": -68.0, "LAK": -70.4, "HSE06": -73.0}, "principal_values_MHz": {"r²SCAN": [-55.2, -55.4, -93.4], "LAK": [-58.0, -58.4, -94.8], "HSE06": [-59.4, -59.6, -99.9]}}, {"nucleus": "¹⁷O of atom 134", "neighbours_(and_how_many_O_each_metal_has)": "In at 2.12 Å (5 O), In at 2.13 Å (5 O), In at 2.28 Å (5 O), In at 2.45 Å (5 O)", "from_the_defect_Å": 2.85, "in_the_perfect_film": "In at 2.11 Å (5 O), In at 2.15 Å (5 O), In at 2.26 Å (5 O), In at 2.49 Å (6 O)", "moved_from_there_Å": 0.12, "spin_in_s,_p_and_d": {"r²SCAN": "0.007 0.032 0.000", "LAK": "0.007 0.038 0.000", "HSE06": "0.007 0.030 0.000"}, "isotropic_coupling_MHz": {"r²SCAN": -61.3, "LAK": -63.9, "HSE06": -65.2}, "principal_values_MHz": {"r²SCAN": [-55.1, -55.2, -73.6], "LAK": [-57.2, -57.3, -77.1], "HSE06": [-58.7, -59.0, -77.9]}}, {"nucleus": "⁶⁷Zn of atom 49", "neighbours": "O at 1.89, 1.90 and 1.91 Å; nearest metal In at 3.15 Å", "from_the_defect_Å": 2.27, "in_the_perfect_film": "O at 1.90, 1.92, 1.92 and 2.26 Å; nearest metal In at 3.12 Å", "moved_from_there_Å": 0.08, "spin_in_s,_p_and_d": {"r²SCAN": "0.005 0.010 0.011", "LAK": "0.004 0.010 0.013", "HSE06": "0.007 0.011 0.009"}, "isotropic_coupling_MHz": {"r²SCAN": 23.9, "LAK": 16.2, "HSE06": 27.5}, "principal_values_MHz": {"r²SCAN": [20.2, 20.9, 30.5], "LAK": [12.0, 12.8, 23.8], "HSE06": [23.8, 24.4, 34.2]}}, {"nucleus": "¹¹⁵In of atom 7", "neighbours": "O at 2.01, 2.11, 2.15, 2.20 and 2.28 Å; nearest metal In at 3.30 Å", "from_the_defect_Å": 4.87, "in_the_perfect_film": "O at 2.02, 2.10, 2.16, 2.17 and 2.26 Å; nearest metal Zn at 3.29 Å", "moved_from_there_Å": 0.1, "spin_in_s,_p_and_d": {"r²SCAN": "0.003 0.001 0.001", "LAK": "0.003 0.002 0.001", "HSE06": "0.003 0.001 0.001"}, "isotropic_coupling_MHz": {"r²SCAN": 102, "LAK": 83, "HSE06": 86}, "principal_values_MHz": {"r²SCAN": [100, 100, 106], "LAK": [81, 81, 88], "HSE06": [84, 84, 91]}}, {"nucleus": "¹¹⁵In of atom 6", "neighbours": "O at 2.08, 2.15, 2.16, 2.18 and 2.19 Å; nearest metal Zn at 3.16 Å", "from_the_defect_Å": 5.02, "in_the_perfect_film": "O at 2.09, 2.12, 2.14, 2.20 and 2.21 Å; nearest metal Zn at 3.18 Å", "moved_from_there_Å": 0.07, "spin_in_s,_p_and_d": {"r²SCAN": "0.005 0.000 0.000", "LAK": "0.005 0.000 0.000", "HSE06": "0.005 0.000 0.000"}, "isotropic_coupling_MHz": {"r²SCAN": 163, "LAK": 128, "HSE06": 150}, "principal_values_MHz": {"r²SCAN": [162, 163, 164], "LAK": [127, 128, 129], "HSE06": [149, 150, 151]}}], "ESR_pattern's_standard_deviation_mT": {"whole": {"r²SCAN": 412.1, "LAK": 425.2, "HSE06": 455.2}, "without_the_nucleus_that_adds_most": {"r²SCAN": 27.2, "LAK": 21.0, "HSE06": 23.2}}, "run_times": ["r²SCAN single point with spin, and hyperfine couplings, in VASP (167 atoms): 3,024 s on 16 vCPUs (AMD EPYC).", "LAK single point with spin, and hyperfine couplings, in VASP (167 atoms): 1,699 s on 16 vCPUs (Intel Xeon).", "HSE06 single point with spin, and hyperfine couplings, in VASP (167 atoms): 3,466 s on 32 vCPUs (AMD EPYC)."]}